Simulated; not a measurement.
{"formula": "V3GaC", "space_group": "Cmcm", "property": "optical response and colour of a metal", "method": {"name": "r²SCAN", "program": "dft", "known_error": "In our tests on 21 metals, its reflectance near 633 nm missed the measured one by 4 percentage points in the median, but by 19 to 28 in copper, TiN and AuAl₂, and in an earlier test by 38 in VN."}, "notes": ["The spectrum is that of independent particles, without local fields or spin–orbit coupling. The free electrons' damping isn't calculated, but taken as 0.1 eV. The transitions between bands are smeared by 0.1 eV, and their lifetimes, which would smooth peaks and dips, are left out.", "A reflectance is a flat surface's at normal incidence, and the colour is that of its mirror reflection in daylight. They and ε are means over polarisations. The film is free-standing and has that mean ε, and the sunlight is AM1.5G. The sphere is far smaller than the wavelength, and a value for a range is a mean over photon energy.", "The lowest plasmon is taken as the first energy at which ε₁ rises through zero with an ε₂ under 2, or under 5 if that zero is sharp. The strongest peak of energy loss can lie far higher. Over 8 eV ε₁ often grazes zero, so the plasmon can be many eV wide, and another zero could have counted. Its energy hasn't been tested against measurement."], "values": {"unscreened_plasma_energy_of_free_electrons_eV": 2.74, "least_unscreened_plasma_energy_over_polarisations_eV": 2.17, "polarisation_of_plasmon_and_onset": "along c", "lowest_plasmon_eV": 19.14, "interband_onset_eV": null, "reflectance_percent": {"450 nm": 51, "550 nm": 52, "633 nm": 54, "650 nm": 54}, "permittivity_at_633_nm": {"ε1": 1.7, "ε2": 22}, "interband_ε2": {"0.5 eV": 64, "0.75 eV": 50, "1 eV": 39, "1.25 eV": 35, "1.5 eV": 29, "2 eV": 21, "3 eV": 16, "5 eV": 9.8}, "colour_CIELAB": {"L*": 78, "a*": 0, "b*": 2, "C*": 2}, "sunlight_absorbed_by_an_opaque_piece_percent": 43, "daylight_through_a_10_nm_film_percent": 22, "width_of_hyperbolic_range_eV": 0.0, "absorption_of_a_small_sphere_in_water_um2_per_um3": {"400 to 700 nm": 13, "700 to 1350 nm": 4.5}, "mean_interband_ε2_from_800_to_2500_nm": 42}, "structure": {"cell": {"a": 2.971, "b": 10.171, "c": 7.938}, "sites": [["V", "4c", 0, 0.0395, 0.25], ["V", "8f", 0, 0.3719, 0.041], ["Ga", "4c", 0, 0.7456, 0.25], ["C", "4a", 0, 0, 0]], "relaxed_in": "r²SCAN", "starting_structure": "a calculated one from the Alexandria database"}, "ground_state": {"method": "r²SCAN", "program": "dft", "energy_above_hull_meV_per_atom": 15, "magnetic_order": "none"}, "notes_on_the_results": {"notes": ["The DFT code found the electrons' ground state again for the spectrum, with its own PAW datasets, at the structure that an earlier build had relaxed. The spectrum's ε₁ includes, at each photon energy, the part from the empty bands above those that are summed, and from the atoms' cores where their datasets allow that.", "The free electrons' plasma energy is 2.74 eV (2.9 along a, 2.2 along b and 3.0 along c). The plasmon is given for light polarised along c, where the crystal conducts best. That polarisation's ε₁ first rises through zero at 0.75 eV, but with an ε₂ of 42 that is too damped to count as a plasmon. The lowest zero that is sharp, or has little loss, is the plasmon at 19.14 eV.", "For light polarised along c, the ε₂ of the transitions between bands is already over 1 at 0.3 eV, the lowest energy that is looked at, so no onset is given. A clear window, in which it stays under 1 just above the plasmon, is looked for only where the plasmon lies under 5 eV.", "At 633 nm, depending on the polarisation, it reflects 52% along a, 53% along b and 56% along c, a contrast of 4 points.", "The absorption of a small sphere of it in water has no strong, clear peak between 0.5 and 5 eV, but rises to 44 μm² per μm³ by 5 eV. The sphere's plasmon needs ε₁ near −3.5 and a small ε₂.", "From 5.24 eV to 6.19 eV, ε₁ is negative for one polarisation and positive for another, and that is the widest of several such stretches. But to count as hyperbolic it has to be larger in size than ε₂ in both, and no such range is 0.05 eV wide. Within that stretch it comes nearest at 6.06 eV, where ε is 2.1 + 11i along a, −0.93 + 8.9i along b and −2.2 + 12i along c."]}, "run_times": {"this_property": ["r²SCAN single point with independent-particle optics (10 atoms, 576 k-points, 70 empty bands, k·p interpolation between 288 of the k-points): 43 s on 16 vCPUs (Intel Xeon)."]}}